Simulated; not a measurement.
{"film": "amorphous Sn–Zn oxide (Sn:Zn = 1:2)", "defect": "an oxygen vacancy", "method": "Plane-wave PAW DFT in our DFT code, at the one k-point (¼, ¼, ¼) and at the film's own fixed lattice. r²SCAN found the structures, with the middle of a smooth cutoff at 330 eV in the searches and then at 540 eV. HSE06, DD-PBE0 and HISS are single points at those structures, at 510 eV. DD-PBE0 has 1/ε∞ = 0.269 of exact exchange, by the film's calculated ε∞, and HISS is a double range-separated hybrid. An even number of electrons was relaxed without spin, and then tested for a lower magnetic state in r²SCAN, but in the hybrids only at saddles with a narrow gap. \"HSE06, relaxed\" is no single point, but has each structure converged again in HSE06. At each charge DFT relaxed starting structures about the site, and for a full shell that stayed there a learned potential proposed more. The lowest form at the site was taken, which needn't be the lowest in the cell. Where hops were searched, it then settled, step by step, into any lower minimum that it reaches with its electrons kept, either over less than 0.2 eV or, if that minimum is no hop away, by a way no higher than its lowest hop. Values are for the settled form unless they say otherwise. A vacancy lies at that O site of the perfect film which is left over when all O are matched to those by the least movement, so it can move while trapped electrons stay on some of the same metals. An ionised one often settles at another site, and its main level then includes that move. Annealing, which wasn't done, would let an ionised one find lower sites and the glass close up further about it, and so raise its levels. Where no other start held two electrons, some moved metals or an O by 1 to 3 Å to make room for them, and how fast such a form arises is unknown. A formation energy has the Fermi level at the conduction edge, counts O from ½O₂ and H from ½H₂ at rest, and has Kumagai and Oba's correction for a charge's images. A level (q/q′) is the Fermi level at which those charges tie. Levels are counted from the same method's conduction edge in the perfect cell, with its atoms at rest, so a negative one is in the gap and a positive one in the band. A hop moves an O or H by over 1.5 Å to another site, or changes what an H is bonded to. It keeps any trapped electrons at every minimum and saddle on its way, and in r²SCAN has a barrier back of at least 0.15 eV. Its barrier is r²SCAN's highest saddle over the start, with no zero-point energy or correction for images. Where it has several, those within 0.1 eV of that one were tested too, and some lower ones, as where its prefactor is large. Its rate adds the waiting time over any of them that lengthens the wait by a quarter or more in some method. An untested one may still be the slowest. A rate is along that one way, and counts no time in any minimum but the start. A hop's end may fall further. A single hop may be undone, so these aren't the activation energies of diffusion. Rates are from harmonic transition-state theory with quantum modes and no thermal expansion, times Skodje and Truhlar's tunnelling factor for a parabolic barrier. A prefactor is one saddle's rate divided by exp(−barrier/kT), so it includes the zero-point energy, which the barrier leaves out. Every method's rate has r²SCAN's prefactor, in which any other mode within 15 cm⁻¹ of zero counts as 15. A site that has no such form, as one that traps nothing, has no value. A hop is a site's lowest of its sort in r²SCAN, even where the defect would sooner ionise. A site has no value where none of that sort was converged, and may have none where its search suggests a lower one, so those that have one needn't be typical. Nor has it one in a method in which the hop is shallow, with a filled level at its start or a counted saddle over the conduction edge or within 0.3 eV of it. Two sites of a cell that give the same values, as where they lead to one form, count once. Each quantity is over the sites that have it in all the methods shown, and a method that lacks over a fifth of its sites isn't shown. Sites are grouped by the metals about the vacant site, the hydroxyl's O or the hydride, and for a level about the O that was taken out.", "film's_making": "The film is modelled by 6 cubic and periodic cells of 154 atoms, with no surface and no hydrogen of their own. They're fully oxidised (Sn at +4, Zn at +2), so no cation dopes them, and they have no carriers. A learned potential cooled each from a melt, at 30 K/ps from 1,900 to 700 K, at no pressure. Its cations began mixed at random, and cells so small can't show whether they would separate. 1 more of this film's cells was dropped for beginning to crystallise. r²SCAN relaxed the cells to zero pressure, though a cube keeps a shear stress, mostly of 1 to 2 GPa, and aged them: it put a vacancy (neutral, and +2) or a proton at each O, or a hydride beside each metal atom, relaxed, undid that and relaxed again, and kept forms that were over 0.04 eV lower with no O–O or metal–metal bond. A wider search can still find lower ones. A sputtered or ALD film isn't made so, and its structure may differ.", "known_errors": {"levels": "A random sample of defects was repeated, across some tens of amorphous oxides of In or Sn with various other cations. At the same structures, 34 r²SCAN levels differed in VASP by 0.03 eV, and 70 formation energies by 0.05 (root mean squares; 2 and 4% of the gap). From each method's conduction edge, 136 levels lay on average 0.53 eV higher in r²SCAN than in the RPA with G₀W₀'s edge, and 0.38 higher in HSE06 (20 and 14% of G₀W₀'s gap). DD-PBE0's and HISS's differed from the RPA's by 2 and 4% of it (root mean squares), though their gaps are 19 and 23% wider. None of those was a one-electron level, or that of a hydroxyl's own search. The following tests are of the same methods in amorphous In–Ga–Zn oxides, and not in this film. At 34 sites r²SCAN's search was repeated with twice the effort and another seed. Of their 60 forms, 49 kept their energy within 0.05 eV. Seven came out lower, by up to 0.4 eV (about 30% of r²SCAN's gap), and four higher, by up to 0.75. Forms in five compositions were relaxed again in cells eight times as large, in r²SCAN at the lower cutoff and with no new search. Some bare vacancies then gave their electrons to the band, and fell by 0.4 to 1.5 eV (30% of r²SCAN's gap or more), so the small cell can hold forms that a film wouldn't. They were all three neutral ones whose filled level lay within 0.3 eV of the conduction edge, three of 13 from there to 0.7, and seven of nine at +1 within 0.6, but none of 13 deeper forms. With electrons kept at the defect, 39 levels moved by 0.05 eV (root mean square; 4% of that gap), and 81 formation energies by 0.06, but 20 others, in which more than five atoms move over 0.5 Å, by 0.18 (15%). Where the ionised vacancy barely stays at its site, how far it settles depends on the search. ", "hops": "A random sample of defects was repeated, across some tens of amorphous oxides of In or Sn with various other cations. At the same structures, 55 r²SCAN barriers differed in VASP by 0.04 eV (root mean square; 5% of their mean). Against the RPA at the same structures, 227 barriers differed by 14% of their mean in r²SCAN, 8% in HSE06, 7% in DD-PBE0 and 18% in HISS (root mean squares). On average r²SCAN's were 7% lower, and HISS's 7% higher. The following tests are of the same methods in amorphous In–Ga–Zn oxides, and not in this film. At 34 sites r²SCAN's search was repeated with twice the effort and another seed. Of their 50 lowest barriers, 37 stayed within 0.05 eV. The rest moved by a median of 24%, and three several-fold, mostly as the defect began in another form. At the full cutoff and with opposite finite differences, 12 hops' r²SCAN prefactors moved by 0.08 of a decade (root mean square; 20%), but the harmonic approximation itself wasn't tested. Converged again in cells eight times as large, in r²SCAN at the lower cutoff, 61 barriers moved by 0.10 eV (root mean square; 12% of their mean), and most where the defect rearranges the film widely. Nine more had saddles whose filled level lay over r²SCAN's conduction edge or within 0.3 eV of it, and at least four of those ionised. Even with their electrons kept at the defect, the nine fell by 25% on average (17% in HSE06 at those structures), and two by over 75%. "}, "lab_check": {"levels": "Nothing that this method gives for defects in this film has been checked against measurements. Against six measured amorphous oxides with Sn or Mg, HSE06's gaps were on average 31% too narrow, and HISS's and DD-PBE0's 12 and 15% off (root mean squares). What follows is of the same method in oxides of In, Ga and Zn alone. We found no measured thermodynamic level or formation energy of this defect in an amorphous film, so those and their trends with composition are unchecked. In crystalline ZnO, each method makes the vacancy deep, with no stable +1 charge, as is observed. Its filled level's depth there was 32% (1.0 eV) less than its absorption peak's energy in HSE06, which misses our bar of 0.8 eV, and 9 to 11% less in DD-PBE0 and HISS. With no bar set, 53 neutral vacancies' filled levels in amorphous InGaZnO₄ were compared with the mean optical depths of states in two sorts of transistor, which were put down to vacancies only by comparison with DFT. On average HSE06's were 17 and 31% too shallow, DD-PBE0's 36 and 13% too deep, and HISS's within 15%. HSE06's gap of amorphous InGaZnO₄ is 21% under measured ones, and DD-PBE0's and HISS's are 8 to 9% over.", "hops": "Nothing that this method gives for defects in this film has been checked against measurements. Against six measured amorphous oxides with Sn or Mg, HSE06's gaps were on average 31% too narrow, and HISS's and DD-PBE0's 12 and 15% off (root mean squares). What follows is of the same method in oxides of In, Ga and Zn alone. We found no measured barrier or rate that is known to be this defect's, so these values are unchecked. Models of films' anneals and transistors' drift that were built on like calculations have missed their tests against measurements."}, "density_g/cm³": 5.98, "sites": "24 in 6 cells, each chosen at random, apart from its cell's others", "of_which_are_in_a_lower_form_of_their_cell,_to_which_the_defect_led,_and_needn't_be_typical": 3, "the level (+2/0) from the conduction edge, in eV": {"sites": 24, "note": "At 1 of those 24 sites it rests on a form that is shallow in r²SCAN, with a filled level over the conduction edge or within 0.3 eV of it, and half or more of such forms ionised in a larger cell of an In–Ga–Zn oxide."}, "the level (+2/0) from the conduction edge once each charge has made the most downhill of its lowest few hops, if any, in eV": {"sites": 24, "note": "At 1 of those 24 sites it rests on a form that is shallow in r²SCAN, with a filled level over the conduction edge or within 0.3 eV of it, and half or more of such forms ionised in a larger cell of an In–Ga–Zn oxide."}, "the trapped electrons' Kohn–Sham level, where it's the highest filled one, at charge 0, from the conduction edge, in eV": {"sites": 21, "note": "It leaves out any site whose level is buried in the valence band in one of these methods, and so may be too shallow. At 1 of those 21 sites it rests on a form that is shallow in r²SCAN, with a filled level over the conduction edge or within 0.3 eV of it, and half or more of such forms ionised in a larger cell of an In–Ga–Zn oxide."}, "the level (+2/0) from the conduction edge with both charges at the chosen site, before any settling elsewhere, in eV": {"sites": 23, "note": "At 1 of those 23 sites it rests on a form that is shallow in r²SCAN, with a filled level over the conduction edge or within 0.3 eV of it, and half or more of such forms ionised in a larger cell of an In–Ga–Zn oxide."}, "the barrier of the lowest hop found at charge +2 (the vacancy moves), in eV": {"sites": 20}, "log10 of the rate per second of the lowest hop found at charge +2 (the vacancy moves), at 100 °C": {"sites": 20}, "log10 of the rate per second of the lowest hop found at charge +2 (the vacancy moves), at 250 °C": {"sites": 20}, "log10 of the rate per second of the lowest hop found at charge +2 (the vacancy moves), at 400 °C": {"sites": 20}, "the barrier of the lowest hop found at charge 0 (the vacancy moves), in eV": {"sites": 18, "note": "In r²SCAN the defect would probably ionise first at 15 of them, and the hop is shallow at 14 of them, where a larger cell would probably lower its barrier."}, "log10 of the rate per second of the lowest hop found at charge 0 (the vacancy moves), at 100 °C": {"sites": 15}, "log10 of the rate per second of the lowest hop found at charge 0 (the vacancy moves), at 250 °C": {"sites": 15}, "log10 of the rate per second of the lowest hop found at charge 0 (the vacancy moves), at 400 °C": {"sites": 15}}